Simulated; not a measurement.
{"formula": "SrPdIn4", "space_group": "Cmcm", "property": "optical response and colour of a metal", "method": {"name": "r²SCAN", "program": "dft", "known_error": "In our tests on 21 metals, its reflectance near 633 nm missed the measured one by 4 percentage points in the median, but by 19 to 28 in copper, TiN and AuAl₂, and in an earlier test by 38 in VN."}, "notes": ["The spectrum is that of independent particles, without local fields or spin–orbit coupling. The free electrons' damping isn't calculated, but taken as 0.1 eV. The transitions between bands are smeared by 0.1 eV, and their lifetimes, which would smooth peaks and dips, are left out.", "A reflectance is a flat surface's at normal incidence, and the colour is that of its mirror reflection in daylight. They and ε are means over polarisations. The film is free-standing and has that mean ε, and the sunlight is AM1.5G. The sphere is far smaller than the wavelength, and a value for a range is a mean over photon energy.", "The lowest plasmon is taken as the first energy at which ε₁ rises through zero with an ε₂ under 2, or under 5 if that zero is sharp. The strongest peak of energy loss can lie far higher. Over 8 eV ε₁ often grazes zero, so the plasmon can be many eV wide, and another zero could have counted. Its energy hasn't been tested against measurement."], "structure": {"cell": {"a": 4.583, "b": 17.196, "c": 7.516}, "sites": [["Sr", "4c", 0, 0.3766, 0.25], ["Pd", "4c", 0, 0.7251, 0.25], ["In", "4a", 0, 0, 0], ["In", "4c", 0, 0.5697, 0.25], ["In", "8f", 0, 0.1851, 0.0511]], "relaxed_in": "r²SCAN", "starting_structure": "a calculated one from the Materials Project"}, "values": {"unscreened_plasma_energy_of_free_electrons_eV": 5.03, "least_unscreened_plasma_energy_over_polarisations_eV": 4.25, "polarisation_of_plasmon_and_onset": "along a", "lowest_plasmon_eV": 11.37, "interband_onset_eV": null, "reflectance_percent": {"450 nm": 64, "550 nm": 69, "633 nm": 72, "650 nm": 73}, "permittivity_at_633_nm": {"ε1": -16, "ε2": 19}, "interband_ε2": {"0.5 eV": 87, "0.75 eV": 54, "1 eV": 39, "1.25 eV": 39, "1.5 eV": 31, "2 eV": 18, "3 eV": 8.6, "5 eV": 4.1}, "plasmonic_quality_−ε1/ε2_at_633_nm": 0.84, "colour_CIELAB": {"L*": 87, "a*": 1, "b*": 4, "C*": 4}, "sunlight_absorbed_by_an_opaque_piece_percent": 28, "daylight_through_a_10_nm_film_percent": 25, "width_of_hyperbolic_range_eV": 0.0, "absorption_of_a_small_sphere_in_water_um2_per_um3": {"400 to 700 nm": 17, "700 to 1350 nm": 3.5}, "mean_interband_ε2_from_800_to_2500_nm": 46}, "ground_state": {"method": "r²SCAN", "program": "dft", "energy_above_hull_meV_per_atom": 2, "magnetic_order": "none"}, "notes_on_the_results": {"notes": ["The free electrons' plasma energy is 5.03 eV (5.9 along a, 4.3 along b and 4.8 along c). The plasmon is given for light polarised along a, where the crystal conducts best. With the transitions between bands, the lowest plasmon lies at 11.37 eV, where that polarisation's ε₁ rises through zero and ε₂, with the free electrons' part, is 0.54.", "For light polarised along a, the ε₂ of the transitions between bands is already over 1 at 0.3 eV, the lowest energy that is looked at, so no onset is given. A clear window, in which it stays under 1 just above the plasmon, is looked for only where the plasmon lies under 5 eV.", "At 633 nm, depending on the polarisation, it reflects 70% along a, 73% along b and 73% along c, a contrast of 3 points.", "The absorption of a small sphere of it in water has no strong, clear peak between 0.5 and 5 eV, but rises to 128 μm² per μm³ by 5 eV. The sphere's plasmon needs ε₁ near −3.5 and a small ε₂."]}, "run_times": {"this_property": ["r²SCAN single point with independent-particle optics (12 atoms, 240 k-points, 103 empty bands): 49 min on 4 vCPUs (AMD EPYC)."]}}